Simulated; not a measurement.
{"formula": "LaAg2", "space_group": "Imma", "property": "electric field gradients and quadrupole couplings", "method": {"name": "r²SCAN", "program": "dft", "known_error": "In our tests on 74 crystals, 83 quadrupole couplings of various elements lay typically 10% from the measured ones, and within 25% four times in five, though small ones can be far off."}, "notes": ["The gradients are for atoms at rest. Vzz is the tensor's principal value of largest size. A coupling is the size of eQVzz/h, for the isotope's tabulated quadrupole moment Q (Stone, IAEA, INDC(NDS)-0833, 2021)."], "caution": "Some of these results are doubtful; see the notes after them.", "values": {"sites": {"La": {"Vzz_1e21_V_per_m2": 6.49, "asymmetry": 0.38, "Vzz_axis": "along b", "isotope": "139La", "quadrupole_coupling_size_MHz": 32.3, "highest_NQR_line_MHz": 6.83}, "Ag": {"Vzz_1e21_V_per_m2": 8.33, "asymmetry": 0.07}}}, "structure": {"cell": {"a": 4.805, "b": 7.385, "c": 8.255}, "sites": [["La", "4e", 0, 0.25, 0.0339], ["Ag", "8h", 0, 0.0414, 0.6653]], "relaxed_in": "r²SCAN", "starting_structure": "a calculated one from the Materials Project"}, "ground_state": {"method": "r²SCAN", "program": "dft", "energy_above_hull_meV_per_atom": 0, "magnetic_order": "none"}, "notes_on_the_results": {"notes": ["At Ag, a coarser mesh of k-points may change the gradient by up to a quarter, or by 0.04 × 10²¹ V/m² where it is small.", "The remaining notes are on the crystal's structure and ground state.", "Learned potentials relaxed some other structures of this formula and put them higher, and DFT didn't calculate them, so one may still be lower."]}, "run_times": {"this_property": ["r²SCAN single point with electric field gradients, 2 runs (6 atoms): 7 s (1,440 k-points) and 21 s (2,880 k-points) on 16 vCPUs."]}}